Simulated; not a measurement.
{"series": "Capture at the levels of B_Si–C_Si in β-Si₃N₄", "what_changes": "the charge", "about": "These values are gathered from the members' own records, and the series may have further members that aren't given here. A pair of members is compared in the methods that have both. The methods disagree on it if two put it in opposite orders, each by more than any stated margin, and it's otherwise too close to tell if one is within that margin. Signs are counted likewise. A percentage is null where the mean size is within the margin. Agreement between methods doesn't show that they're right.", "quantities": [{"quantity": "the level above the valence band, in eV", "methods_and_checks": ["DFT, in supercells of 120 to 224 sites, with the screened hybrid HSE06, r²SCAN with 1/ε∞ of exact exchange (DD-r²SCAN), the middle-range hybrid HISS and plain r²SCAN. Each has its own band edges and its own curves, along the line between the two charges' minima. A small v is a vacancy. HSE06's levels passed their lab check, missing 55 measured ones, mostly in Si, Ge and GaN, by 0.13 eV on average (10% of the gap), while HISS's and r²SCAN's failed it. HSE06's differences within a host missed by 0.14 eV, nearly their own mean size, its only three in oxides were about 0.4 eV too shallow, and no gate oxide or silicon nitride was checked."], "members": [{"member": "(-1/-2)", "note": "Its own record has further notes.", "HSE06": 4.4, "DD-r²SCAN": 4.75, "HISS": 4.81, "r²SCAN": 3.65}, {"member": "(-2/-3)", "note": "Its own record has further notes.", "HSE06": 4.77, "DD-r²SCAN": 5.35, "HISS": 5.26, "r²SCAN": 4.23}], "agreement": {"margin": 0.03, "all methods": {"on_each_member's_sign": {"disagree": 0}, "on_each_pair's_order": {"disagree": 0}}, "DD-r²SCAN against HSE06": {"on_each_member's_sign": {"disagree": 0}, "on_each_pair's_order": {"disagree": 0}, "mean_difference": 0.465, "mean_absolute_difference_as_percent_of_the_mean_size": 10.1, "mean_absolute_difference_in_changes_between_members_as_percent_of_their_mean_size": 62.2}, "HISS against HSE06": {"on_each_member's_sign": {"disagree": 0}, "on_each_pair's_order": {"disagree": 0}, "mean_absolute_difference_as_percent_of_the_mean_size": 9.8, "mean_absolute_difference_in_changes_between_members_as_percent_of_their_mean_size": 21.6}, "r²SCAN against HSE06": {"on_each_member's_sign": {"disagree": 0}, "on_each_pair's_order": {"disagree": 0}, "mean_difference": -0.645, "mean_absolute_difference_as_percent_of_the_mean_size": 14.1, "mean_absolute_difference_in_changes_between_members_as_percent_of_their_mean_size": 56.8}}}, {"quantity": "the mean of the two charges' relaxation energies, in eV", "methods_and_checks": ["DFT, in supercells of 120 to 224 sites, with the screened hybrid HSE06, r²SCAN with 1/ε∞ of exact exchange (DD-r²SCAN), the middle-range hybrid HISS and plain r²SCAN. Each has its own band edges and its own curves, along the line between the two charges' minima. A small v is a vacancy. These missed their lab check: 20 in HSE06, mostly in GaN, were too large by 0.17 eV on average (53% of their mean), as an offset and not a factor, though changes within a host were good to 28%."], "members": [{"member": "(-1/-2)", "note": "Its own record has further notes. HSE06's, DD-r²SCAN's, HISS's and r²SCAN's rest on an extended curve.", "HSE06": 1.78, "DD-r²SCAN": 1.99, "HISS": 2.07, "r²SCAN": 1.65}, {"member": "(-2/-3)", "note": "Its own record has further notes.", "HSE06": 2.23, "DD-r²SCAN": 2.42, "HISS": 2.47, "r²SCAN": 2.15}], "agreement": {"margin": 0.03, "all methods": {"on_each_member's_sign": {"disagree": 0}, "on_each_pair's_order": {"disagree": 0}}, "DD-r²SCAN against HSE06": {"on_each_member's_sign": {"disagree": 0}, "on_each_pair's_order": {"disagree": 0}, "mean_difference": 0.2, "mean_absolute_difference_as_percent_of_the_mean_size": 10.0, "mean_absolute_difference_in_changes_between_members_as_percent_of_their_mean_size": 4.4}, "HISS against HSE06": {"on_each_member's_sign": {"disagree": 0}, "on_each_pair's_order": {"disagree": 0}, "mean_difference": 0.265, "mean_absolute_difference_as_percent_of_the_mean_size": 13.2, "mean_absolute_difference_in_changes_between_members_as_percent_of_their_mean_size": 11.1}, "r²SCAN against HSE06": {"on_each_member's_sign": {"disagree": 0}, "on_each_pair's_order": {"disagree": 0}, "mean_difference": -0.105, "mean_absolute_difference_as_percent_of_the_mean_size": 5.2, "mean_absolute_difference_in_changes_between_members_as_percent_of_their_mean_size": 11.1}}}, {"quantity": "the classical barrier to capturing an electron, in eV, where the level is in the gap and the curves give one under 2.5", "methods_and_checks": ["DFT, in supercells of 120 to 224 sites, with the screened hybrid HSE06, r²SCAN with 1/ε∞ of exact exchange (DD-r²SCAN), the middle-range hybrid HISS and plain r²SCAN. Each has its own band edges and its own curves, along the line between the two charges' minima. A small v is a vacancy. These missed their lab check: half of 16 in HSE06 were 0.12 to 2.3 eV where the measured activation energy is under 0.09, so a high one doesn't show that the real capture is slow."], "members": [{"member": "(-1/-2)", "note": "Its own record has further notes. HSE06's, DD-r²SCAN's and r²SCAN's rest on an extended curve.", "DD-r²SCAN": 0.05}, {"member": "(-2/-3)", "note": "Its own record has further notes."}]}]}